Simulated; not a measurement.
{"series": "Permittivity and gap: perovskite BaTiO₃ with n times 1 Na for Ba and 1 Ta for Ti, with its cations in a quasi-random order, stress-free", "what_changes": "the share", "about": "These values are gathered from the members' own records, and the series may have further members that aren't given here. A pair of members is compared in the methods that have both. The methods disagree on it if two put it in opposite orders, each by more than any stated margin, and it's otherwise too close to tell if one is within that margin. Signs are counted likewise. A percentage is null where the mean size is within the margin. Agreement between methods doesn't show that they're right.", "quantities": [{"quantity": "1000 over the mean static permittivity", "methods_and_checks": [{"for": ["n = 0"], "about": "DFT in VASP at 0 K, in small ordered cells, from structures that the learned potential PET-MAD proposed. Each functional has its own relaxations. A ferroelectric cell's permittivity is that of one frozen domain. So a dopant or strain that makes it more polar can lower it here, and yet raise it at room temperature, by bringing the Curie point nearer. No such permittivity has a check against measurements. Of the checks against measurements that bear on such cells, r²SCAN+rVV10 passed 2 and missed 2, as the members' records say."}, {"for": ["n = 1 in 8 formula units, Ba₇NaTi₇TaO₂₄", "n = 2 in 8 formula units, Ba₆Na₂Ti₆Ta₂O₂₄", "n = 4 in 8 formula units, Ba₄Na₄Ti₄Ta₄O₂₄"], "about": "DFT in VASP at 0 K, in small ordered cells, from structures that the learned potential PET-MAD proposed. Each functional has its own relaxations. A ferroelectric cell's permittivity is that of one frozen domain. So a dopant or strain that makes it more polar can lower it here, and yet raise it at room temperature, by bringing the Curie point nearer. No such permittivity has a check against measurements. Of the checks against measurements that bear on such cells, r²SCAN+rVV10 passed 2 and missed 3, as the members' records say. It missed the check of changes with doping and alloying. A doped cell is one arrangement in one shape of cell, either of which can decide the sign of a change."}], "members": [{"member": "n = 0", "note": "By formal charges, its ions' shifts give a polarisation in µC/cm² of 23.4 in r²SCAN+rVV10, 22.7 in PBEsol and 17.7 in the LDA. Its own record lists a doubt.", "r²SCAN+rVV10": 20.5, "PBEsol": 17.9, "LDA": 11.2}, {"member": "n = 1 in 8 formula units, Ba₇NaTi₇TaO₂₄", "note": "By formal charges, its ions' shifts give a polarisation in µC/cm² of 21.2 in r²SCAN+rVV10, 20.9 in PBEsol and 17.3 in the LDA. Its own record lists a doubt.", "r²SCAN+rVV10": 18.1, "PBEsol": 16.8, "LDA": 13.2}, {"member": "n = 2 in 8 formula units, Ba₆Na₂Ti₆Ta₂O₂₄", "note": "As the cell repeats, its added Na and Ta atoms form endless rows of sites under 4 Å apart. By formal charges, its ions' shifts give a polarisation in µC/cm² of 19.7 in r²SCAN+rVV10, 19.4 in PBEsol and 17.4 in the LDA. Its own record lists a doubt.", "r²SCAN+rVV10": 15.0, "PBEsol": 14.1, "LDA": 11.7}, {"member": "n = 4 in 8 formula units, Ba₄Na₄Ti₄Ta₄O₂₄", "note": "As the cell repeats, its added Na and Ta atoms form an endless network of sites under 4 Å apart. By formal charges, its ions' shifts give a polarisation in µC/cm² of 12.1 in r²SCAN+rVV10, 12.8 in PBEsol and 14 in the LDA. Its own record lists a doubt.", "r²SCAN+rVV10": 7.8, "PBEsol": 8.7, "LDA": 9.5}], "agreement": {"margin": 0.4, "all methods": {"on_each_member's_sign": {"agree": 4, "disagree": 0}, "on_each_pair's_order": {"agree": 4, "disagree": 2}}, "PBEsol against r²SCAN+rVV10": {"on_each_member's_sign": {"agree": 4, "disagree": 0}, "on_each_pair's_order": {"agree": 6, "disagree": 0}, "mean_difference": -0.975, "mean_absolute_difference_as_percent_of_the_mean_size": 9.3, "mean_absolute_difference_in_changes_between_members_as_percent_of_their_mean_size": 26.5}, "LDA against r²SCAN+rVV10": {"on_each_member's_sign": {"agree": 4, "disagree": 0}, "on_each_pair's_order": {"agree": 4, "disagree": 2}, "mean_difference": -3.95, "mean_absolute_difference_as_percent_of_the_mean_size": 31.3, "mean_absolute_difference_in_changes_between_members_as_percent_of_their_mean_size": 84.0}}}, {"quantity": "the permittivity between fields of ±1 MV/cm along the most polarisable axis", "methods_and_checks": [{"for": ["n = 0"], "about": "DFT in VASP at 0 K, in small ordered cells, from structures that the learned potential PET-MAD proposed. Each functional has its own relaxations. Of the checks against measurements that bear on such cells, r²SCAN+rVV10 passed none and missed 1, as the members' records say."}, {"for": ["n = 1 in 8 formula units, Ba₇NaTi₇TaO₂₄", "n = 2 in 8 formula units, Ba₆Na₂Ti₆Ta₂O₂₄", "n = 4 in 8 formula units, Ba₄Na₄Ti₄Ta₄O₂₄"], "about": "DFT in VASP at 0 K, in small ordered cells, from structures that the learned potential PET-MAD proposed. Each functional has its own relaxations. Of the checks against measurements that bear on such cells, r²SCAN+rVV10 passed none and missed 1, as the members' records say. A doped cell is one arrangement in one shape of cell, either of which can decide the sign of a change."}], "members": [{"member": "n = 0", "note": "The field switches it in the LDA. Its own record lists a doubt.", "r²SCAN+rVV10": 53.4, "PBEsol": 66.4, "LDA": 259.0}, {"member": "n = 1 in 8 formula units, Ba₇NaTi₇TaO₂₄", "note": "The field switches it in the LDA. Its own record lists a doubt.", "r²SCAN+rVV10": 58.7, "PBEsol": 68.0, "LDA": 240.0}, {"member": "n = 2 in 8 formula units, Ba₆Na₂Ti₆Ta₂O₂₄", "note": "As the cell repeats, its added Na and Ta atoms form endless rows of sites under 4 Å apart. The field switches it in every functional. Its own record lists a doubt.", "r²SCAN+rVV10": 203.0, "PBEsol": 204.0, "LDA": 185.0}, {"member": "n = 4 in 8 formula units, Ba₄Na₄Ti₄Ta₄O₂₄", "note": "As the cell repeats, its added Na and Ta atoms form an endless network of sites under 4 Å apart. The field switches it in the LDA. Its own record lists a doubt.", "r²SCAN+rVV10": 115.0, "PBEsol": 113.0, "LDA": 192.0}], "agreement": {"margin": 5.5, "all methods": {"on_each_member's_sign": {"agree": 4, "disagree": 0}, "on_each_pair's_order": {"agree": 0, "disagree": 5, "too_close_to_tell": 1}}, "PBEsol against r²SCAN+rVV10": {"on_each_member's_sign": {"agree": 4, "disagree": 0}, "on_each_pair's_order": {"agree": 5, "disagree": 0, "too_close_to_tell": 1}, "mean_difference": 5.33, "mean_absolute_difference_as_percent_of_the_mean_size": 5.9, "mean_absolute_difference_in_changes_between_members_as_percent_of_their_mean_size": 10.6}, "LDA against r²SCAN+rVV10": {"on_each_member's_sign": {"agree": 4, "disagree": 0}, "on_each_pair's_order": {"agree": 0, "disagree": 5, "too_close_to_tell": 1}, "mean_difference": 111.0, "mean_absolute_difference_as_percent_of_the_mean_size": 112.0, "mean_absolute_difference_in_changes_between_members_as_percent_of_their_mean_size": 153.5}}}, {"quantity": "the gap, in eV", "methods_and_checks": [{"for": ["n = 0"], "about": "DFT in VASP at 0 K, in small ordered cells, from structures that the learned potential PET-MAD proposed. Each functional has its own relaxations, but for the hybrids and any G₀W₀, which are on the r²SCAN+rVV10 structures. Of the checks against measurements that bear on such cells, HSE06 passed 1 and missed none, as the members' records say."}, {"for": ["n = 1 in 8 formula units, Ba₇NaTi₇TaO₂₄", "n = 2 in 8 formula units, Ba₆Na₂Ti₆Ta₂O₂₄", "n = 4 in 8 formula units, Ba₄Na₄Ti₄Ta₄O₂₄"], "about": "DFT in VASP at 0 K, in small ordered cells, from structures that the learned potential PET-MAD proposed. Each functional has its own relaxations, but for the hybrids and any G₀W₀, which are on the r²SCAN+rVV10 structures. Of the checks against measurements that bear on such cells, HSE06 passed 1 and missed none, as the members' records say. A doped cell is one arrangement in one shape of cell, either of which can decide the sign of a change."}], "members": [{"member": "n = 0", "note": "Its own record lists a doubt.", "r²SCAN+rVV10": 2.75, "PBEsol": 2.32, "LDA": 2.13, "HSE06": 3.87, "dielectric-dependent hybrid": 3.88, "G₀W₀": 4.3}, {"member": "n = 1 in 8 formula units, Ba₇NaTi₇TaO₂₄", "note": "Its own record lists a doubt.", "r²SCAN+rVV10": 2.64, "PBEsol": 2.23, "LDA": 2.09, "HSE06": 3.74, "dielectric-dependent hybrid": 3.79}, {"member": "n = 2 in 8 formula units, Ba₆Na₂Ti₆Ta₂O₂₄", "note": "As the cell repeats, its added Na and Ta atoms form endless rows of sites under 4 Å apart. Its own record lists a doubt.", "r²SCAN+rVV10": 2.6, "PBEsol": 2.19, "LDA": 2.05, "HSE06": 3.69, "dielectric-dependent hybrid": 3.78}, {"member": "n = 4 in 8 formula units, Ba₄Na₄Ti₄Ta₄O₂₄", "note": "As the cell repeats, its added Na and Ta atoms form an endless network of sites under 4 Å apart. Its own record lists a doubt.", "r²SCAN+rVV10": 2.45, "PBEsol": 2.01, "LDA": 1.98, "HSE06": 3.49, "dielectric-dependent hybrid": 3.63}], "agreement": {"margin": 0.02, "all methods": {"on_each_member's_sign": {"agree": 4, "disagree": 0}, "on_each_pair's_order": {"agree": 5, "disagree": 0, "too_close_to_tell": 1}}, "PBEsol against r²SCAN+rVV10": {"on_each_member's_sign": {"agree": 4, "disagree": 0}, "on_each_pair's_order": {"agree": 6, "disagree": 0}, "mean_difference": -0.423, "mean_absolute_difference_as_percent_of_the_mean_size": 16.2, "mean_absolute_difference_in_changes_between_members_as_percent_of_their_mean_size": 11.7}, "LDA against r²SCAN+rVV10": {"on_each_member's_sign": {"agree": 4, "disagree": 0}, "on_each_pair's_order": {"agree": 6, "disagree": 0}, "mean_difference": -0.548, "mean_absolute_difference_as_percent_of_the_mean_size": 21.0, "mean_absolute_difference_in_changes_between_members_as_percent_of_their_mean_size": 47.9}, "HSE06 against r²SCAN+rVV10": {"on_each_member's_sign": {"agree": 4, "disagree": 0}, "on_each_pair's_order": {"agree": 6, "disagree": 0}, "mean_difference": 1.09, "mean_absolute_difference_as_percent_of_the_mean_size": 41.7, "mean_absolute_difference_in_changes_between_members_as_percent_of_their_mean_size": 26.6}, "dielectric-dependent hybrid against r²SCAN+rVV10": {"on_each_member's_sign": {"agree": 4, "disagree": 0}, "on_each_pair's_order": {"agree": 5, "disagree": 0, "too_close_to_tell": 1}, "mean_difference": 1.16, "mean_absolute_difference_as_percent_of_the_mean_size": 44.4, "mean_absolute_difference_in_changes_between_members_as_percent_of_their_mean_size": 19.1}}}]}